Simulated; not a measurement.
{"formula": "C3H20Cl2N2O5Pt", "space_group": "P-1", "property": "refractive index and optical absorption", "method": {"name": "r²SCAN+rVV10 by independent particles, moved to HSE06's gap, without excitons, local fields, phonons or spin–orbit coupling", "program": "dft", "known_error": "In our tests on three crystals of molecules or rare-gas atoms the refractive index was 6 to 9% too high, partly because their relaxed cells are denser than the measured ones."}, "notes": ["If p, d or f levels of Pt form a band edge, spin–orbit coupling mixes them, which can brighten a weak or forbidden transition, though not one that parity forbids, and can shrink the spread between polarisations.", "If this gap lies between the filled and the empty d levels of Pt, excitations within that shell can absorb light far below it.", "The onsets rest on HSE06's gap, which is too narrow in such crystals, and leave out excitons, which lower a real edge and so take back much of that error, or reverse it. In our two tests, that gap lay 0.3 and 0.4 eV above the measured edge of absorption.", "Coordinates of k are in the reciprocal axes of the conventional cell.", "The remaining notes are on the crystal's structure and ground state.", "In a crystal of molecules, the gap in r²SCAN+rVV10 was typically 35 to 45% narrower than by G₀W₀ in our tests."], "caution": "Some of these results are doubtful; see the notes after them.", "structure": {"cell": {"a": 6.285, "b": 7.955, "c": 13.052, "alpha": 79.04, "beta": 77.01, "gamma": 73.5}, "sites": [["N", "2i", 0.1517, 0.3348, 0.1941], ["N", "2i", 0.1607, 0.2841, 0.6053], ["H", "2i", 0.0254, 0.2862, 0.1813], ["H", "2i", 0.0287, 0.1467, 0.0468], ["H", "2i", 0.055, 0.0547, 0.6811], ["H", "2i", 0.1273, 0.7949, 0.4013], ["H", "2i", 0.1332, 0.0715, 0.5402], ["H", "2i", 0.2126, 0.3951, 0.1205], ["H", "2i", 0.1608, 0.3584, 0.5303], ["H", "2i", 0.1934, 0.7028, 0.9327], ["H", "2i", 0.2312, 0.1746, 0.8954], ["H", "2i", 0.2653, 0.1219, 0.3071], ["H", "2i", 0.241, 0.4347, 0.9238], ["H", "2i", 0.3557, 0.4479, 0.3663], ["H", "2i", 0.4676, 0.4159, 0.955], ["H", "2i", 0.3818, 0.0902, 0.1715], ["H", "2i", 0.3588, 0.3848, 0.7751], ["H", "2i", 0.2137, -0.0199, 0.9298], ["H", "2i", 0.4756, 0.2292, 0.2344], ["H", "2i", 0.4061, 0.1247, 0.6928], ["H", "2i", 0.4778, 0.118, 0.5532], ["H", "2i", 0.4868, 0.3061, 0.6046], ["Pt", "2i", -0.0031, 0.4734, 0.7083], ["C", "2i", 0.047, 0.1446, 0.6071], ["C", "2i", 0.3306, 0.1842, 0.2292], ["C", "2i", 0.3982, 0.203, 0.6151], ["O", "2i", 0.1088, 0.8141, 0.8987], ["O", "2i", 0.2104, 0.4234, 0.3961], ["O", "2i", 0.2106, 0.3734, 0.8121], ["O", "2i", 0.3077, 0.4666, 0.9771], ["O", "2i", 0.2455, 0.0778, 0.9545], ["Cl", "2i", 0.2462, 0.6935, 0.1918], ["Cl", "2i", 0.235, 0.6486, 0.6154]], "relaxed_in": "r²SCAN+rVV10", "starting_structure": "a measured one from the Crystallography Open Database"}, "values": {"refractive_index_at_long_wavelengths": 1.67, "electronic_permittivity": 2.78, "refractive_index_at_589_nm": 1.7, "refractive_index_at_589_nm_by_polarisation": {"at 52° from a": 1.66, "at 39° from c": 1.68, "at 38° from a": 1.75}, "birefringence_at_long_wavelengths": 0.083, "birefringence_at_589_nm": 0.093, "abbe_number": 34, "onset_of_direct_absorption_at_1_per_μm_eV": 4.53, "onset_above_band_gap_eV": 0.78, "onset_of_direct_absorption_at_10_per_μm_eV": 5.16, "direct_absorption_at_589_nm_per_μm": 0, "efficiency_of_an_ideal_solar_cell_0.5_μm_thick_by_direct_absorption_percent": 0.1}, "ground_state": {"method": "r²SCAN+rVV10", "program": "dft", "energy_above_hull_meV_per_atom": 150, "magnetic_order": "none"}, "notes_on_the_results": {"notes": ["Every transition is moved up by 1.36 eV, which makes the least direct gap 3.75 eV, as in HSE06. That is also its band gap.", "The transition across r²SCAN+rVV10's least direct gap, at the zone-boundary point k = (0.5, 0, 0), is forbidden or nearly so: its Kane energy 2|p|²/m is under 0.01 eV. The first transition at that point whose mean Kane energy is 1 eV or more lies 2.51 eV higher.", "Direct absorption that is under 1 per μm, but can still matter in a thick piece, begins at the least direct gap of 3.75 eV.", "Some polarisation reaches 1 per μm at 3.89 eV, but from 4.09 to 4.45 eV none does, and only at 4.76 eV do they all. The first polarisation lies at 7° from a and the last at 38° from b, 86° apart. In between, the strongest absorption falls back to 0.00 per μm, at 4.26 eV.", "Up to 11 eV, the mean ε₂, smoothed by 0.1 eV, has peaks of 0.81 at 5.3 eV, 7.1 at 6.7 eV and 1.9 at 7.6 eV.", "A weaker band lies below the main absorption, and the onset at 1 per μm may be either's."]}, "run_times": {"this_property": ["HSE06 single point with band energies (66 atoms, 18 k-points, bands at 7 k-points): 58 s on 32 vCPUs (Intel Xeon).", "r²SCAN+rVV10 single point with independent-particle optics (66 atoms, 32 k-points, 266 bands, k·p interpolation between the k-points): 38 s on 16 vCPUs (AMD EPYC).", "r²SCAN+rVV10 single point with independent-particle optics (66 atoms, 32 k-points, 1 k-point for the optics, 94 empty bands): 39 s on 16 vCPUs (Intel Xeon).", "Together these used 51 vCPU-minutes."]}}